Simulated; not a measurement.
{"material": "amorphous Sb₃₁Te₆₉", "nominal_atomic_percent": {"Sb": 31.0, "Te": 69.0}, "how_its_cells_were_made": "A learned potential (a NEP) cooled 6 melts of about 100 atoms (starting temperature 1200 K) at 0.7 to 6.3 K/ps, under 0.3 GPa, and another, PET-MAD, annealed them. VASP, in r²SCAN+rVV10 without spin, then relaxed each glass's atoms and volume at 0 K. The melts were cooled under a load, which was chosen to bring six trial glasses near their measured densities. So fast a quench leaves more disorder than a real glass has, and the composition may really crystallise or unmix.", "cell": "Number 4 of 6. One cell's values scatter about the glass's.", "atoms_in_the_cell": {"Sb": 32, "Te": 71}, "structure": {"method": "A learned potential's quench, last relaxed in r²SCAN+rVV10 by our DFT code.", "cubic_cell_side_angstrom": 15.452, "positions_angstrom": {"Sb": [[10.57, 8.62, 4.34], [10.43, 11.5, 0.96], [13.23, 12.71, 12.64], [6.2, 3.87, 7.06], [13.63, 3.62, 12.25], [0.08, 7.02, 14.77], [9.05, 9.84, 8.83], [4.44, 9.56, 11.46], [3.73, 11.28, 5.14], [1.91, 4.26, 1.41], [14.13, 15.41, 0.05], [10.76, 1.22, 8.42], [12.92, 4.19, 2.49], [4.34, 15.1, 5.64], [6.96, 12.99, 2.8], [2.73, 7.42, 9.02], [9.98, 5.29, 14.53], [6.27, 10.44, 14.97], [0.42, 1.67, 4.08], [10.35, 1.12, 0.89], [9.1, 13.47, 9.33], [12.49, 11.01, 6.55], [0.29, 0.12, 10.66], [2.07, 11.8, 12.24], [2.72, 2.01, 8.07], [3.05, 1.93, 13.62], [0.38, 14.12, 7.1], [3.26, 13.19, 1.11], [7.54, 3.45, 12.08], [2.65, 7.42, 4.66], [9.42, 4.05, 5.02], [14.5, 8.02, 10.82]], "Te": [[9.07, 7.13, 8.08], [2.76, 5.14, 7.36], [5.67, 11.1, 8.86], [4.94, 4.91, 3.24], [1.64, 13.99, 4.57], [9.31, 0.29, 10.92], [13.23, 7.82, 13.37], [1.5, 6.72, 11.51], [8.7, 8.43, 14.78], [3.39, 4.62, 14.23], [11.71, 9.75, 9.82], [11.14, 2.83, 13.55], [14.81, 13.04, 1.41], [8.15, 12.77, 15.38], [9.0, 15.25, 3.13], [10.85, 13.07, 3.3], [6.81, 10.87, 12.2], [6.27, 13.61, 9.87], [8.33, 8.21, 11.97], [5.79, 1.25, 7.96], [14.69, 7.95, 1.87], [0.96, 14.24, 13.21], [11.54, 1.74, 5.44], [3.01, 2.4, 5.25], [10.88, 11.27, 12.11], [15.19, 10.84, 10.67], [5.1, 1.48, 11.72], [8.01, 6.75, 5.12], [6.54, 2.87, 4.41], [14.99, 7.32, 7.31], [9.54, 5.64, 11.6], [8.73, 9.61, 2.37], [7.0, 6.55, 2.38], [8.05, 0.93, 14.47], [13.11, 0.95, 2.51], [2.96, 11.08, 8.06], [12.77, 10.51, 3.77], [9.88, 3.77, 1.86], [4.06, 8.51, 14.12], [1.5, 10.1, 14.48], [9.01, 15.02, 6.93], [4.63, 12.87, 14.1], [9.59, 10.9, 6.2], [1.02, 9.86, 4.42], [4.61, 10.99, 2.25], [12.04, 7.02, 1.88], [5.15, 4.25, 10.8], [15.2, 1.4, 7.54], [12.65, 5.1, 9.94], [12.31, 4.43, 5.45], [6.36, 2.46, 0.49], [12.06, 7.51, 7.47], [3.05, 14.52, 8.27], [8.94, 3.76, 7.88], [5.02, 8.74, 5.39], [1.72, 1.31, 1.54], [14.14, 11.12, 14.94], [5.43, 7.29, 10.05], [13.16, 0.93, 11.46], [1.34, 2.66, 11.4], [5.08, 15.09, 2.31], [0.11, 4.53, 3.92], [0.19, 10.45, 6.99], [12.74, 13.86, 6.11], [12.41, 14.19, 8.83], [6.21, 12.77, 5.75], [2.84, 7.32, 1.82], [11.65, 14.21, 14.57], [14.91, 4.26, 15.35], [7.02, 4.88, 14.56], [15.09, 4.78, 8.57]]}}, "density": {"method": "The volume that VASP's r²SCAN+rVV10 gave after the learned potential's quench.", "known_error": "It was about 4% under the measured density in 32 chalcogenide glasses and films.", "g_per_cm3": 5.83}, "thermal_conductivity": {"method": "Calculated by the harmonic theory of Allen and Feldman, in r²SCAN+rVV10 without spin, by our plane-wave PAW DFT code. That relaxed the cell's atoms again at its volume, to 0.003 eV/Å, and found its force constants by perturbation theory, at 300 eV and Γ. They were interpolated to 4×4×4 wavevectors. The long-ranged forces of the Born charges are left out in this cell, where the filled and empty levels at that k-point, which may be a defect's, lie within 0.5 eV, and the levels there are smeared by 0.05 eV. A mode's diffusivity sums its couplings to the others by the heat flux, and we gave that sum's delta function a Gaussian's standard deviation of 0.25 meV, which is four spacings of the lower half of the modes. The modes have Bose–Einstein statistics, and the structure is frozen at every temperature. Anharmonicity, the long free paths of sound waves, any electrons' heat and a film's interfaces are left out.", "known_error": "It usually reads low, and it failed its check on changes. For about 35 chalcogenide glasses and films at room temperature, it gave a median of about 0.75 of the measured value, and 0.6 to 1.15 for eight in ten. Most bulk selenides read about 0.7, as did Ge₂Sb₂Te₅, the best-measured film, while one laboratory's films and two Te-rich glasses mostly read high. It followed the changes among bulk Ge–Ga–Se glasses, but among like tellurides it did worse than assuming none. Other temperatures are unchecked, and many such glasses soften or crystallise below 600 K.", "cautions": ["Some of these results are doubtful; see the notes after them."], "at_300_k_w_per_m_k": 0.161, "along_x_y_and_z_at_300_k_w_per_m_k": [0.162, 0.155, 0.166], "by_temperature_w_per_m_k": {"100 K": 0.152, "150 K": 0.157, "200 K": 0.159, "250 K": 0.16, "300 K": 0.161, "400 K": 0.162, "500 K": 0.162, "600 K": 0.162}, "notes_on_the_results": {"cautions": ["In this cell, some interpolated modes away from Γ are imaginary, and are left out."]}}, "notes_on_the_results": {"remarks": ["5 of the 6 melts showed Bragg peaks at first, and ended amorphous only when cooled again, faster."]}, "run_times": ["r²SCAN+rVV10 relaxation, perturbation theory and Allen–Feldman sums in our DFT code (103 atoms): 4,049 s on 16 vCPUs (AMD EPYC)."]}